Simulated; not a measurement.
{"step": "AlH2(acac)* → AlH2* + acac*", "abbreviations": {"acac": "acetylacetonate, C5H7O2"}, "face": "IrAl(110)", "about": "Part of a network of reactions for the thermal atomic layer deposition of IrAl on itself. The slab was cut from the crystal at rev-vdW-DF2's lattice (a = 3.006 Å), and is 6.5 Å thick, with its lowest 50% of atoms held and Al and Ir outermost. In rev-vdW-DF2 it had the lowest surface energy, by only 1 to 3%, of 8 endings of 5 low-index faces that aren't polar, each in its smallest cell, at chemical potentials midway between those of the film's equilibria with its two neighbouring solids. In rev-vdW-DF2's tests of this slab with Cl, CO and an adatom, a finer k-mesh than the energies' moved an energy of adsorption by up to 0.04 eV (2.2%), a wider cell (where the site was the same) by 0.02 eV (1.0%), and more held layers by 0.08 eV (4.1%), where the percentages are of those energies' mean size.", "method": "Plane-wave PAW DFT in our DFT code. rev-vdW-DF2 made the structures and vibrations, from starts that learned potentials proposed, and r²SCAN+rVV10, optB88-vdW and RPBE are single points on those structures. optB88-vdW is close kin to rev-vdW-DF2, so their agreement shows little, and RPBE has no dispersion, so it binds large fragments too weakly. A star marks what is adsorbed. Each fragment is alone in its cell on a clean face, where a film that grows is crowded and rough. Energies are electronic, with no zero-point energy unless they say so. The slab is Al32Ir32, with its lowest 32 atoms held, in a cell of 1.02 nm² by 27.5 Å, with a dipole correction. Its k-mesh is 2×2 shifted for structures and 3×3 for energies, which are extrapolated from a Gaussian smearing of 0.2 eV. Each energy had a search for lower electronic states. rev-vdW-DF2's also tested for a magnet, and the other methods have spin only where it found one. Reactants and products are each at their lowest found, and apart, from runs that aren't among those timed here.", "search": "The learned potential PET-MAD began 64 scans, and refined the lowest.", "known_errors": ["Against 9 binding energies of H, O and small molecules on Ru, Rh and Ir, derived from measurements, the mean absolute error was 0.33 eV (29% of the mean size) in rev-vdW-DF2, 0.49 (43%) in r²SCAN+rVV10, 0.33 (29%) in optB88-vdW and 0.29 (25%) in RPBE. In rev-vdW-DF2, all of them were too strong. RPBE's error is mostly that of NH₃ and two alkanes, which it binds too weakly or not at all. In rev-vdW-DF2, 7 differences between them of over 0.2 eV (0.61 on average) were 25% off, and 100% had the right sign. So rev-vdW-DF2 missed our pass mark (0.2 eV and 25%, with differences under 50% off and 85% right in sign). Trends between faces are barely tested. No measured case had a halogen, a precursor or a large ligand, or was on Mo or a compound.", "In all 26 whole reactions that were checked against tabulated enthalpies (of metal halides, carbonyls and RuO₄), all four methods put the way from the gaseous precursor to the film too far uphill, by a mean 1.6 to 1.9 eV a molecule (47% to 57% of the mean size). Their spread doesn't show this error, and how it's shared among the steps is unknown.", "A random 162 steps were searched again on PET-MAD alone, about three times as hard and from another seed. In rev-vdW-DF2 its top was over 0.1 eV lower (about 14% of a typical barrier) in 24, and that much higher in 11. Only 10 of the lower ones were converged saddles that lead to the products, and those were at most 0.5 eV lower.", "As a test of the program alone, VASP made r²SCAN+rVV10 single points on the same structures for 1099 steps of smaller fragments without spin. Its barriers differed from our DFT code's by a mean 0.004 eV (0.6% of their mean size), and by at most 0.03."], "outcome": "Its barrier is unknown, which doesn't show that the step is slow. DFT converged no saddle on the lowest proposed path, and gave no sound estimate of its top.", "reaction_energy_eV": {"rev-vdW-DF2": 1.39, "r²SCAN+rVV10": 1.53, "optB88-vdW": 1.45, "RPBE": 2.27, "range": "0.88 eV, 53% of their mean size (0.14 eV without RPBE)", "signs": "agree"}, "notes_on_the_results": {"doubts": ["AlH2* is 0.77 eV higher in rev-vdW-DF2 in the lowest pose found with no bond past the usual limit."]}, "run_times": ["a search for a fragment's poses with the learned potential PET-MAD (81 atoms): 694 s on 16 vCPUs (AMD EPYC).", "a search for a step's saddles with the learned potential PET-MAD (81 atoms): 638 s on 16 vCPUs (Intel Xeon).", "rev-vdW-DF2 search for a saddle and its ends in our DFT code, with the learned potential PET-MAD choosing the steps (81 atoms): 1,256 s on 16 vCPUs (Intel Xeon).", "rev-vdW-DF2 relaxation of a slab in our DFT code (64 atoms): 18 s on 16 vCPUs (AMD EPYC).", "rev-vdW-DF2 single point on a slab in our DFT code, with a search for lower electronic states, 2 runs (64 atoms): 29 to 277 s each on 16 vCPUs (AMD EPYC).", "r²SCAN+rVV10 single point on a slab in our DFT code, with a search for lower electronic states (64 atoms): 106 s on 16 vCPUs (AMD EPYC).", "optB88-vdW single point on a slab in our DFT code, with a search for lower electronic states (64 atoms): 46 s on 16 vCPUs (AMD EPYC).", "RPBE single point on a slab in our DFT code, with a search for lower electronic states (64 atoms): 41 s on 16 vCPUs (AMD EPYC).", "rev-vdW-DF2 relaxation of a held top in our DFT code, with the learned potential PET-MAD choosing the steps (81 atoms): 59 s on 16 vCPUs (AMD EPYC)."]}